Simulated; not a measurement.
{"formula": "YbB6", "space_group": "Pm-3m", "property": "the elastic constants, and the bulk, shear and Young's moduli, in a hybrid", "method": {"name": "small strains in a hybrid, starting from the crystal as relaxed in HSEsol", "program": "dft", "run_in": "HSEsol", "as_run": ["The DFT code strained the relaxed crystal in HSEsol. Its stresses are corrected for a coarse k-mesh by runs of r²SCAN. r²SCAN has next to no gap there, so that correction is rough."], "in_general": "The crystal is strained slightly along each independent direction, in the hybrid that relaxed it and its own magnetic order. Each cell's atoms are relaxed on a coarse k-mesh, and r²SCAN's change of stress on a fine one corrects for that, except in a magnetic or correlated insulator, or where a strain nearly closes r²SCAN's gap. The moduli are Hill's means at 0 K. The DFT code relaxes the crystal and each strained cell's atoms, and gives the stresses. Our own scripts combine them and fit the constants."}, "caution": "Some of these results are doubtful; see the notes after them.", "values": {"bulk_modulus_in_GPa": 159, "shear_modulus_in_GPa": 95, "Young's_modulus_in_GPa": 237}, "structure": {"cell": {"a": 4.112}, "sites": [["Yb", "1a", 0, 0, 0], ["B", "6f", 0.2018, 0.5, 0.5]], "relaxed_in": "HSEsol", "starting_structure": "a calculated one from the Materials Project"}, "notes_on_the_results": {"notes": ["The DFT code strained the relaxed crystal in HSEsol. Its stresses are corrected for a coarse k-mesh by runs of r²SCAN. r²SCAN has next to no gap there, so that correction is rough.", "Elastic constants in GPa (atoms relaxed under strains of about 2%): C₁₁ = 468, C₁₂ = 4.3, C₄₄ = 46.5.", "A polycrystal, by Hill's mean: bulk modulus 159 GPa, shear modulus 94.5 GPa, Young's modulus 237 GPa, Poisson's ratio 0.25. The crystal is so anisotropic that the mean is only a rough guide, since Reuss's and Voigt's bounds put the shear modulus between 68.3 and 121 GPa.", "With 500 k-points on the coarse mesh in place of 256, the bulk and shear moduli are 158 and 94.6 GPa, and single strains' stiffnesses move by up to 1%.", "Held at the hybrid's lattice and not its own, and with its atoms relaxed, r²SCAN gives a bulk modulus of 160 GPa and a shear modulus of 89.6 GPa."], "on_the_method": {"caveats": ["With 500 k-points on the coarse mesh in place of 256, the bulk and shear moduli are 158 and 94.6 GPa, and single strains' stiffnesses move by up to 1%."]}}, "run_times": {"this_calculation": ["r²SCAN relaxation in a fixed cell for the elastic constants, 3 runs (7 atoms, 17×17×17 k-mesh): from 13 s (4 steps) to 49 s (5 steps) on 16 vCPUs (AMD EPYC), summing to 1.7 min.", "HSEsol relaxation in a fixed cell for the elastic constants, 2 runs (7 atoms, 256 k-points, 4 steps): 58 s to 3.0 min each on 16 vCPUs (AMD EPYC).", "r²SCAN single point for the elastic constants, 4 runs (7 atoms): from 5 s (256 k-points) to 6 s (500 k-points) on 4 vCPUs (Intel Xeon), summing to 22 s.", "r²SCAN single point for the elastic constants, 2 runs (7 atoms, 17×17×17 k-mesh): 16 to 46 s each on 16 vCPUs (Intel Xeon).", "HSEsol single point for the elastic constants, 2 runs (7 atoms, 500 k-points): 53 to 73 s each on 16 vCPUs (AMD EPYC).", "Together these used 2.4 vCPU-hours."]}}